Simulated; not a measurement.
{"formula": "Y3IrPd2Sn3", "space_group": "P-62m", "property": "Mössbauer parameters", "of": {"nucleus": "119Sn"}, "method": {"name": "r²SCAN", "program": "dft", "known_error": "In our tests its isomer shifts missed 27 measured ones by 0.12 mm/s on average, and its splittings were typically a quarter off, and too large for tin(II)."}, "notes": ["The parameters are for atoms at rest. Velocities are for the γ ray of 23.87 keV. The splitting has the sign of eQVzz, for the excited level's tabulated quadrupole moment Q of −132 mb (Stone, IAEA, INDC(NDS)-0833, 2021).", "The isomer shift is against CaSnO₃ or SnO₂, from the density at the nucleus by a straight line that is fitted to the measured shifts of 27 sites. How well it ranks similar crystals hasn't been tested.", "Spin–orbit coupling is left out, which can move the gradients at and beside Ir and Sn. In our tests it moved some heavy elements' by next to nothing, and Bi's in Bi₂Se₃ by over half."], "values": {"sites": {"Sn": {"isomer_shift_mm_per_s": 1.61, "quadrupole_splitting_mm_per_s": -0.56, "Vzz_1e21_V_per_m2": 6.72, "asymmetry": 0.05, "Vzz_axis": "at right angles to c"}}}, "structure": {"cell": {"a": 7.485, "c": 3.997}, "sites": [["Y", "3f", 0.4019, 0, 0], ["Ir", "1a", 0, 0, 0], ["Pd", "2d", "1/3", "2/3", 0.5], ["Sn", "3g", 0.7441, 0, 0.5]], "relaxed_in": "r²SCAN", "starting_structure": "a calculated one from the Open Quantum Materials Database"}, "ground_state": {"method": "r²SCAN", "program": "dft", "energy_above_hull_meV_per_atom": 0, "magnetic_order": "none"}, "notes_on_the_results": {"notes": ["By Löwdin's projections, Sn's valence shell holds 1.34 s and 3.02 p electrons, of which the p orbital along the axis of Vzz holds 0.93 electrons, and the two across it 1.05 each on average. These counts move charge from anions to cations, so they compare only between sites with like neighbours, and to about 0.03 electron. In our tests an imbalance of under 0.2 electron followed the gradient poorly. In a few test crystals an s electron was worth about +3.6 mm/s of shift, and a p electron −0.4."]}, "run_times": {"this_property": ["r²SCAN single point with electric field gradients (9 atoms, 2,541 k-points): 20 s on 16 vCPUs (AMD EPYC).", "r²SCAN single point with electric field gradients (9 atoms, 1,296 k-points): 50 s on 4 vCPUs (AMD EPYC).", "r²SCAN single point (9 atoms, 637 k-points): 39 s on 4 vCPUs (AMD EPYC).", "Together these used 11 vCPU-minutes."]}}